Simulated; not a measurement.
{"formula": "Rb3Co2F9", "space_group": "C2", "property": "altermagnetism and spin splitting", "method": {"name": "r²SCAN+U (U = 2.3 eV on Co)", "program": "dft", "known_error": "Its classing of a given order agreed with a second analysis for all 137 antiferromagnets in our tests, and r²SCAN overstated the largest splitting by 40% in the one metal that we set against photoemission (Yang et al., arXiv:2405.12575)."}, "notes": ["These values belong to the calculated collinear order, which may well not be the real one, and another order would have others.", "In the calculated order, spins are opposed in all of the Co–Co pairs at 4.09 Å and in none at 5.85 Å. The real crystal's pattern can be another.", "The remaining notes are on the crystal's structure and ground state.", "In our tests on five chlorides and bromides, the gap in r²SCAN with a U was up to 1.5 eV too narrow. We have tested no fluoride, whose gap may be several eV too narrow.", "r²SCAN+U can choose the wrong magnetic order, or give one to a crystal that really has none.", "With a U, an order of the d orbitals can distort a crystal far more than it really does."], "caution": "Some of these results are doubtful; see the notes after them.", "structure": {"cell": {"a": 10.148, "b": 5.84, "c": 7.43, "beta": 90.15}, "sites": [["Rb", "2a", 0, 0, 0], ["Rb", "4c", 0.1663, 0.5111, 0.6377], ["Co", "4c", 0.1668, 0.5047, 0.1556], ["F", "2a", 0, 0.502, 0], ["F", "4c", 0.0884, 0.2797, 0.2881], ["F", "4c", 0.0913, 0.7366, 0.2951], ["F", "4c", 0.18, 0.0131, 0.7104], ["F", "4c", 0.2462, 0.7403, 0.9949]], "relaxed_in": "r²SCAN+U (U = 2.3 eV on Co)", "starting_structure": "a calculated one from the Alexandria database"}, "values": {"is_altermagnet": true, "largest_spin_moment_within_a_sphere_μB": 3.04, "wave_type": "d", "mean_splitting_in_the_top_1_eV_of_filled_states_eV": 0.026, "mean_splitting_in_the_bottom_1_eV_of_empty_states_eV": 0.019, "largest_splitting_in_those_filled_states_eV": 0.097, "is_clearly_below_other_sorts_of_order": false, "best_other_order_less_best_altermagnet_meV_per_magnetic_atom": 0.1}, "ground_state": {"method": "r²SCAN+U", "program": "dft", "energy_above_hull_meV_per_atom": 27, "magnetic_order": "antiferromagnetic"}, "notes_on_the_results": {"notes": ["It is an altermagnet, of d-wave type. No translation or inversion takes one spin's atoms to the other's, but a twofold rotation does. So the two spins' bands are split, with a sign that changes across two surfaces through Γ. Of the orders that were searched, the best that isn't an altermagnet lies within 0.5 meV per Co of it, which is too close to rank. That compares the best order of each sort on the structure and k-points of the search's rougher runs, and so leaves out what each gains by relaxing. An order that alternates from cell to cell is no altermagnet. For each of the 5 distinct ways to double the cell, the one that is most like this order was also run, with no atom moved from this order's own relaxed structure. The lowest of those, which alternates across the (001) planes, lies within 0.5 meV per Co of it, which is too close to rank. The energy that is given for the best other order counts the lowest of the doubled cells too.", "The splittings leave out spin–orbit coupling, and are between each band and the same band of the other spin at its k-point. A mean splitting is over a mesh of 1,009 k-points that is skewed to keep off the planes where symmetry allows no splitting. The largest splitting found in the top 1 eV of the filled states is 0.097 eV, between −0.93 and −0.83 eV from the valence top, at a point near k = (0.37, 0.44, 0.24). Bands are paired in order of energy, which understates a splitting where they cross. Here k is in the reciprocal axes of the conventional cell.", "Its class and wave type belong to the distorted crystal, and can be others in space group P-3m1, with which the relaxation began.", "The remaining notes are on the crystal's structure and ground state.", "The crystal's relaxation began in space group P-3m1 with 14 atoms in the primitive cell, and didn't keep that symmetry."]}, "run_times": {"this_property": ["r²SCAN+U single point with band energies (14 atoms, 180 k-points, bands at 504 k-points, spin-polarised): 2.2 min on 16 vCPUs (Intel Xeon).", "r²SCAN+U single point, 6 runs (spin-polarised): from 20 s to 66 s (both of those: 28 atoms, 72 k-points) on 16 vCPUs, summing to 4.8 min.", "Together these used 1.9 vCPU-hours."]}}